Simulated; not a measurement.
{"formula": "Sc4Co2PdZn", "space_group": "R-3m", "property": "magnetic ground state among collinear orders", "method": {"name": "r²SCAN", "program": "dft", "known_error": "On metals of V to Ni other than oxides and halides in our tests, it told rightly whether a magnet has a net moment or is an antiferromagnet in 82 of 96, made strong magnets' net moments 14% too large on average, and gave moments to 13 of 22 that have no magnetic order. Its competing phases and elements may have used any of our builds. Put on one zero, their energies agreed within 0.13 meV per atom in nine of ten, but about one magnetic run in fifty ended in another state."}, "notes": ["The moments are spins alone, and a site's is that within a sphere whose radius is about 0.4 of its atom's shortest bond.", "A label such as Sc1 counts that element's sites, in the structure's order.", "r²SCAN puts the magnetic metals Cr, Fe and Co too low in energy beside many of their compounds, so one that has been made can seem unstable, most of all where that element is among its competing phases.", "Plain r²SCAN's moments in the antiferromagnetic metals that we tested were about right where the measured ones are large, but 1 to 2 μB too high where those are about 2 μB or less. Plain r²SCAN also gives moments, small or large, to many metals that have no magnetic order."], "caution": "Some of these results are doubtful; see the notes after them.", "structure": {"cell": {"a": 4.577, "c": 22.464}, "sites": [["Sc", "6c", 0, 0, 0.1247], ["Sc", "6c", 0, 0, 0.375], ["Co", "6c", 0, 0, 0.2494], ["Pd", "3a", 0, 0, 0], ["Zn", "3b", 0, 0, 0.5]], "relaxed_in": "r²SCAN", "starting_structure": "a calculated one from the Alexandria database"}, "values": {"magnetic_order": "antiferromagnetic", "kind_of_order_is_decided_in_this_method": true, "net_moment_μB_per_formula_unit": 0.0, "site_moments_μB": {"Sc1": [0.09, -0.09], "Co": [1.47, -1.47], "Pd": [0.05, -0.05]}, "list_of_orders": [{"order": "the ground state's order (spins opposed in 1/3 of the Co–Co pairs at 4.55 Å, 2/3 at 4.57 Å and 2/3 at 4.61 Å)", "energy_meV_per_magnetic_atom": -25}, {"order": "spins opposed in all of the Co–Co pairs at 4.55 Å, none at 4.57 Å and none at 4.61 Å", "energy_meV_per_magnetic_atom": -10.5}, {"order": "parallel spins", "energy_meV_per_magnetic_atom": 0}, {"order": "spins opposed in 2/3 of the Co–Co pairs at 4.55 Å, 2/3 at 4.57 Å and 2/3 at 4.61 Å", "energy_meV_per_magnetic_atom": 28}]}, "ground_state": {"method": "r²SCAN", "program": "dft", "energy_above_hull_meV_per_atom": 47}, "notes_on_the_results": {"notes": ["By their coarse meshes of k-points, the list's energies can be several meV off.", "Spins are opposed in 1/3 of the Co–Co pairs at 4.56 Å and in 2/3 at 4.58 Å. The spins form (101) layers 2.0 Å apart, two up and two down.", "This is the lowest state found from nine collinear starts. The list's distances and energies, per Co, are from rougher runs with fewer k-points, on the structure relaxed from parallel spins. With the two compared states relaxed and with the full k-points, this state lies 27 meV per Co below parallel spins. The list leaves out further states, from +55 up.", "In its magnetic order, a distortion shifts atoms by up to 0.01 Å, which is averaged out in the structure that is given."]}}